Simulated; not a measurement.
{"formula": "K2CeAg2Se4", "space_group": "C2/m", "property": "refractive index and optical absorption", "method": {"name": "r²SCAN+rVV10 by independent particles, moved to HSE06's gap, without excitons, local fields, phonons or spin–orbit coupling", "program": "dft", "known_error": "In our tests on 54 crystals with direct gaps over 1.2 eV, it missed the refractive index measured below the gap by 3% on average, while Abbe numbers were about a quarter too high, and absorption near the edge was often only half the measured."}, "notes": ["The onsets share the error of HSE06's gap. In our three tests on gaps that end in an empty f level, HSE06 without spin–orbit coupling lay 0 to 1.1 eV above the measured optical gap.", "The remaining notes are on the crystal's structure and ground state.", "r²SCAN leaves the 4f electron of trivalent Ce at the Fermi level, which can make an insulator a metal. A partly filled 4f shell has several states in r²SCAN, and a calculation can end in one that is up to 0.1 eV per atom above the lowest.", "r²SCAN+rVV10 puts Cu's and Ag's filled d levels too high, so such a compound's gap is typically 0.6 to 1.1 eV too narrow, and can close."], "caution": "Some of these results are doubtful; see the notes after them.", "values": {"refractive_index_at_long_wavelengths": 2.57, "electronic_permittivity": 6.59, "refractive_index_at_589_nm": 2.91, "refractive_index_at_589_nm_by_polarisation": {"nearly perpendicular to the ab plane": 2.69, "along b": 2.8, "at 7° from a": 3.24}, "birefringence_at_long_wavelengths": 0.314, "birefringence_at_589_nm": 0.55, "abbe_number": null, "onset_of_direct_absorption_at_1_per_μm_eV": 1.43, "onset_above_band_gap_eV": 0.32, "onset_of_direct_absorption_at_10_per_μm_eV": 2.01, "direct_absorption_at_589_nm_per_μm": 14, "efficiency_of_an_ideal_solar_cell_0.5_μm_thick_by_direct_absorption_percent": 20.4}, "structure": {"cell": {"a": 15.303, "b": 4.236, "c": 7.865, "beta": 110.47}, "sites": [["K", "4i", 0.1346, 0, 0.5714], ["Ag", "4i", 0.318, 0, 0.0139], ["Ce", "2a", 0, 0, 0], ["Se", "4i", 0.1968, 0, 0.2046], ["Se", "4i", 0.4901, 0, 0.2447]], "relaxed_in": "r²SCAN+rVV10", "starting_structure": "a calculated one from the Alexandria database"}, "ground_state": {"method": "r²SCAN+rVV10", "program": "dft", "energy_above_hull_meV_per_atom": 0, "magnetic_order": "none"}, "notes_on_the_results": {"notes": ["Every transition is moved up by 0.96 eV, which makes the least direct gap 1.38 eV, as in HSE06. The band gap in HSE06 is 1.10 eV, and without phonons nothing is absorbed between the two.", "The transition across r²SCAN+rVV10's least direct gap, at Γ, is forbidden or nearly so: its Kane energy 2|p|²/m is under 0.01 eV. The first transition at that point whose mean Kane energy is 1 eV or more lies 1.66 eV higher.", "Some polarisation reaches 1 per μm at 1.40 eV, and at 1.89 eV all of them do, a spread of 0.48 eV. The first polarisation lies along b and the last nearly perpendicular to the ab plane, 90° apart. In between, the strongest absorption falls back to 0.75 per μm, at 1.65 eV.", "Up to 8 eV, the mean ε₂, smoothed by 0.1 eV, has peaks of 5.2 at 2.5 eV, 5.5 at 4.7 eV and 7.3 at 6.9 eV.", "Light of 589 nm lies above the direct gap, so the index there is the real part of a complex one, which we haven't tested and which can change fast with the wavelength. The mean index doesn't rise from 656 nm to 486, where it is 3.01 and 2.62, so it has no Abbe number.", "Sunlight (AM1.5G) offers 44.1 mA/cm² above the band gap of 1.10 eV, of which a film 500 nm thick on a mirror, with no reflection at its front, absorbs 27.7 by direct transitions. With only the radiative loss of a perfect absorber with that gap, a film's efficiency would be 20.4%. That is as uncertain as the absorption near the edge.", "The shift exceeds the gap that it corrects, so the strength of the absorption near the edge is uncertain. r²SCAN+rVV10 misplaces the f levels of Ce, so the transitions from or to them are unreliable.", "Spin–orbit coupling, which is left out, narrows the least direct gap by 0.11 eV, and may move the onsets by as much.", "The remaining notes are on the crystal's structure and ground state.", "Its Ce comes out tetravalent, with no moment, which is doubtful in a compound without N, O, F or Cl: in our tests Ce was trivalent in all 30 such compounds that had a gap and a measured structure, though most of their formulas ask for that. So the real crystal, if it exists, may have moments on Ce, and then a narrower gap or none, whatever the method's usual error."]}, "run_times": {"this_property": ["HSE06 single point with band energies (9 atoms, 80 k-points, bands at 4 k-points): 5.9 min on 16 vCPUs (Intel Xeon).", "r²SCAN+rVV10 single point with independent-particle optics (9 atoms, 144 k-points, 122 bands, k·p interpolation between the k-points): 2.4 min on 4 vCPUs (Intel Xeon).", "r²SCAN+rVV10 single point with independent-particle optics (9 atoms, 144 k-points, 1 k-point for the optics, 24 empty bands): 1.8 min on 4 vCPUs (Intel Xeon).", "Together these used 1.8 vCPU-hours."]}}